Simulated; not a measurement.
{"title": "HBr breaking the Si–Si back bond of (*Si)(*SiH)₂SiBr, on Si(110), with one H on each top Si atom", "sort": "cleavage of a back bond", "process": "chemical etching, by neutral molecules or atoms in a vacuum, with no ions, light or solvent", "equation": "(*Si)(*SiH)₂SiBr + HBr(g) → (*SiH)₂SiBr₂ + *SiH", "notation": "A star marks an atom that is bound to the rest of the solid, a dot a dangling bond, and (g) one molecule or atom in the gas.", "surface": "Si(110), with one H on each top Si atom. On the reacting Si atom, Br took the place of H.", "molecules": ["HBr, hydrogen bromide"], "series": [{"series": "A molecule breaks one of a surface atom's bonds (the proton's relay: none; the surface: Si(110), with one H on each top Si atom; the site: 1; the bond: to *Si (a back bond); the atom's end groups: Br; the atom's bonds to the solid: 3)", "what_changes": "the etchant", "here": "HBr"}, {"series": "A molecule breaks one of a surface atom's bonds (the etchant: HBr; the proton's relay: none; the surface: Si(110), with one H on each top Si atom; the site: 1; the atom's end groups: Br; the atom's bonds to the solid: 3; the kind of bond: one to the solid)", "what_changes": "the bond", "here": "to *Si (a back bond)"}, {"series": "A molecule breaks one of a surface atom's bonds (the etchant: HBr; the proton's relay: none; the surface: Si(110), with one H on each top Si atom; the site: 1; the bond: to *Si (a back bond); the atom's bonds to the solid: 3)", "what_changes": "the atom's end groups", "here": "Br"}, {"series": "A molecule breaks one of a surface atom's bonds (the etchant: HBr; the proton's relay: none; the atom's end groups: Br; the atom's bonds to the solid: 3; the kind of bond: one to the solid)", "what_changes": "the surface and its site, and where an atom has unlike bonds the one that breaks", "here": "Si(110), with one H on each top Si atom; site 1; (*Si)(*SiH)₂SiBr; bond to *Si (a back bond)"}, {"series": "A molecule breaks one of a surface atom's bonds (the etchant: HBr; the proton's relay: none; the surface: Si(110), with one H on each top Si atom; the site: 1; the atom's end groups at first: Br; the kind of bond: one to the solid; the earlier steps' gas: HBr)", "what_changes": "the number of earlier steps on that atom, and where an atom has unlike bonds the one that breaks", "here": "0, (*Si)(*SiH)₂SiBr, bond to *Si (a back bond)"}, {"series": "A molecule breaks one of a surface atom's bonds (the etchant: HX; the proton's relay: none; the surface: Si(110), with one H on each top Si atom; the site: 1; the bond: to *Si (a back bond); the atom's end groups: X; the atom's bonds to the solid: 3)", "what_changes": "the halogen X", "here": "Br"}], "method": {"slab": "The slab was cut from the bulk crystal, with 5 atomic layers and an H-capped back. The lowest layer and its H are held. For this record DFT relaxed all but the 24 held atoms of the slab's 84 (Si₆₀H₂₃Br), in a periodic cell of 11.53 by 10.87 Å at 90° (1.25 nm²) that is 27.5 Å high. The cell's sides and the held atoms' places were set beforehand, with our DFT code, another plane-wave PAW code.", "dft": "Plane-wave PAW DFT in VASP 6.6.1, with a cutoff of 500 eV, a 2×2 mesh of k-points shifted from Γ by 0.5 and 0.5 of a step, Gaussian smearing of 0.01 eV and a dipole correction. Each gas is one molecule in a box, at the same cutoff. The PAW datasets are VASP's Br_GW, H_GW and Si, whose projectors are applied in real space on slabs. Structures were converged on r²SCAN+rVV10's own forces, to 0.03 eV/Å unless a doubt says otherwise, by our optimiser, in which a learned potential only chooses the next point. Each energy is then a single point from a fresh start, with its total moment held at a whole number. Where a closed shell on a slab had orbitals that polarise easily, or a narrow gap, a start with opposed moments was tried too, and a triplet if that won, if the gap was narrow or, in r²SCAN+rVV10, if one atom had filled and empty levels close together. A molecule with a small gap was tried at other total moments. Other methods began from r²SCAN+rVV10's moments, and on a slab kept an open shell's total. The lowest state is given, and that search can miss a lower one. The values in HSE06-D3(BJ), rev-vdW-DF2 and RPBE are such single points on r²SCAN+rVV10's structures, and not those methods' own minima or saddles. RPBE has no dispersion term, so can put a state that dispersion binds, as it does a large adsorbed molecule, far too high. Short launches in RPBE start each run, seed its spins, and print the charges of r²SCAN+rVV10's orbitals, which they then hold still. Their energies and forces, of which VASP can warn, aren't used. HSE06's exact exchange is on VASP's coarser grid (PRECFOCK = Fast), which by an estimate puts about 1% of such cases off by 0.02 to 0.05 eV, or over 10% of a small value.", "search": "Paths were searched with the potential PET-MAD (PET-MAD-S 1.6, learned from r²SCAN without spin), with D3(BJ) added. From 1 choice of reacting atoms it relaxed 104 poses with the bonds half made, tried to climb from 10 of them to saddles, and drove the bonds from 10 other starts, and found 3 paths, repeats included. 3 of the lowest paths were then tried in DFT. The record gives one that runs downhill from the gas if there is one, and otherwise the lowest, preferring those without side reactions. Each saddle has a negative curvature in DFT, and was followed down on both sides. A lower path, or another reaction altogether, may exist. Any barrier between the gas and the path's start wasn't searched for in DFT. Beside those counts, a second search from 25 new starts, with another learned potential, offered DFT two further paths. The lowest product was also sought by a second search, from new starts. DFT also relaxed an adsorbed form that an earlier search had met on this surface, for this step or another. That gave the adsorbed complex.", "clusters": "A value “on a cluster” is the slab's in HSE06-D3(BJ), plus the named method's less HSE06-D3(BJ)'s on H16Br2Si7, which is cut from each structure around the reacting atoms, with H on its 13 cut bonds. A gas is its own cluster. Those runs are PySCF's, all-electron and scalar-relativistic (X2C), with density fitting and no counterpoise correction. The functionals are in x2c-TZVPPall with added diffuse functions, and the VV10 and rVV10 terms are evaluated on densities that were converged without them. CCSD(T) is on restricted Hartree–Fock orbitals in x2c-TZVPPall, with a frozen core, and without the empty natural orbitals that MP2 and HSE06 hardly fill. MP2 adds those orbitals and the step to x2c-QZVPPall with diffuse functions, without extrapolating. Whatever the cluster leaves out, such as most of a molecule's binding by dispersion, stays the hybrid's. As a test of the cut, the change from r²SCAN+rVV10 to HSE06-D3(BJ) in the barrier differs by 0.05 eV between cluster and slab, or 2% of that value. In six steps of deposition, ωB97M-V's values on a cluster lay a mean 0.07 eV (6%) from its values on the whole slab in our DFT code, mostly binding more, and 0.19 eV (25%) for one adsorption.", "zero_point_terms": "They are harmonic, from the vibrations of 12 atoms at and around the reacting bonds, with all the others held. DFT's are from central differences of 0.03 Å, which soften the turning of an X–H, so that a free H₂'s or HF's reads up to about 200i cm⁻¹. "}, "known_errors": ["Where 17 saddles from the same search were set against experiments, mostly for small molecules on silicon and metals, r²SCAN+rVV10's energy from the gas was off by 0.38 eV on average (70% of their mean size), and too low in 16. Against seven measured activation energies of eliminations from silanes, halodisilanes and germanes in the gas, r²SCAN+rVV10 with zero-point terms was off by 0.18 eV on average (8%), and missed our mark on the changes between like reactions (0.28 eV off, or about 100% of their mean size). On those molecules ωB97M-V (7%) and CCSD(T) (5%) met our marks. The highest step of one atom's removal didn't predict the measured activation energies of eight whole etches of Si and SiO₂, and missed our mark. Three of those, all by halogens or their atoms, had a stage for which no path to a stable product was found, and the other five were off by 0.8 eV on average (about 80%). These checks, and any counts of repeated searches, are from calculations in our DFT code, another code. The quickest 26 of 28 steps that were searched afresh in both codes had the same sort of outcome, though in one a search found only a part of the path. Their r²SCAN+rVV10 barriers and other energies differed by a mean 0.018 eV (under 2%), and by at most 0.05 eV but for two reaction energies (0.13 and 0.28 eV), whose searches probably found different products. The other 2 weren't compared.", "In a random 44 steps with a whole barrier, a harder search from another seed moved that by a mean 0.04 eV (3%), and lowered no highest saddle by over 0.05 eV, but in two it found only a barrier 0.3 or 0.5 eV (5 or 48%) higher. Of eight with a partial or stray path, it lowered one by 1.05 eV (75% of those barriers' mean). Of 11 with no barrier, it gave a saddle in one. ", "Energies are electronic ones, extrapolated to no smearing, with no zero-point, thermal or entropy terms and no spin–orbit coupling. They hold for this slab and coverage, and the slab's size wasn't varied for this case."], "reacting_bonds": {"mechanism_searched": "The reacting Si atom gains Br, and the Si atom from which it parts gains H.", "site_and_mechanism": "directly", "bonds_to_form": ["Si49–Br85", "Si46–H86"], "bonds_to_break": ["Br85–H86", "Si49–Si46"]}, "outcome": "One saddle was found on the path.", "values": [{"quantity": "barrier", "definition": "The energy of the saddle less that of the adsorbed complex. The path itself starts 0.06 eV above the latter, and no barrier between those two was calculated.", "eV": {"r²SCAN+rVV10": 2.32, "CCSD(T) on a cluster": 2.57, "HSE06-D3(BJ)": 2.32, "rev-vdW-DF2": 2.14, "RPBE": 2.46, "ωB97M-V on a cluster": 2.48}, "agreement": "The slab's 3 methods with dispersion span 0.18 eV, or 8% of r²SCAN+rVV10's value.", "zero_point_term_to_add_eV": {"r²SCAN+rVV10": -0.05}}, {"quantity": "saddle's energy from the gas", "definition": "The energy of the saddle less that of the reactants apart. It's negative where the saddle lies below the gas's level.", "eV": {"r²SCAN+rVV10": 2.12, "CCSD(T) on a cluster": 2.35, "HSE06-D3(BJ)": 2.05, "rev-vdW-DF2": 1.91, "RPBE": 2.48, "ωB97M-V on a cluster": 2.27}, "agreement": "The slab's 3 methods with dispersion agree on the sign, and span 0.21 eV, or 10% of r²SCAN+rVV10's value. RPBE, without dispersion, has the same sign as r²SCAN+rVV10.", "zero_point_term_to_add_eV": {"r²SCAN+rVV10": -0.03}}, {"quantity": "reverse barrier", "definition": "The energy of the saddle less that of the path's end.", "eV": {"r²SCAN+rVV10": 2.55, "CCSD(T) on a cluster": 2.74, "HSE06-D3(BJ)": 2.43, "rev-vdW-DF2": 2.34, "RPBE": 2.53, "ωB97M-V on a cluster": 2.76}, "agreement": "The slab's 3 methods with dispersion span 0.21 eV, or 8% of r²SCAN+rVV10's value.", "zero_point_term_to_add_eV": {"r²SCAN+rVV10": -0.09}}, {"quantity": "adsorption energy", "definition": "The energy of the adsorbed complex less that of the reactants apart. It's negative where the gas binds, before it reacts. Only places near the reacting sites were searched.", "eV": {"r²SCAN+rVV10": -0.21, "CCSD(T) on a cluster": -0.21, "HSE06-D3(BJ)": -0.27, "rev-vdW-DF2": -0.22, "RPBE": 0.02, "ωB97M-V on a cluster": -0.21}, "agreement": "The slab's 3 methods with dispersion agree on the sign, and span 0.06 eV, or 29% of r²SCAN+rVV10's value.", "zero_point_term_to_add_eV": {"r²SCAN+rVV10": 0.03}}, {"quantity": "reaction energy", "definition": "The energy of the path's end less that of the reactants apart. It's negative where the step releases energy. The product is the minimum in which this path ends, and may not be the lowest.", "eV": {"r²SCAN+rVV10": -0.43, "CCSD(T) on a cluster": -0.39, "HSE06-D3(BJ)": -0.38, "rev-vdW-DF2": -0.43, "RPBE": -0.05, "ωB97M-V on a cluster": -0.48}, "agreement": "The slab's 3 methods with dispersion agree on the sign, and span 0.05 eV, or 12% of r²SCAN+rVV10's value. RPBE, without dispersion, has the same sign as r²SCAN+rVV10.", "zero_point_term_to_add_eV": {"r²SCAN+rVV10": 0.06}}], "rate_constants": {"about": "log₁₀ of rates in s⁻¹ over one saddle at one site, by harmonic transition-state theory. Each takes its method's energies, and r²SCAN+rVV10's quantum vibrations of the atoms that the zero-point terms cover, with those under 50 cm⁻¹ raised to that. The spread is that of the methods with dispersion. It isn't the whole error, since tunnelling, other paths, anharmonic motion and the other atoms' entropy are left out. None is given where a barrier is too low for the theory, or from a molecule that the method binds by under 3kT. They haven't been checked against measurements, and aren't rates of growth or etching.", "tables": [{"of": "From the gas over the saddle. It's for a free site and an ideal gas at 1 Torr, and holds while adsorbed molecules mostly desorb again. None is given where they would mostly fill the site.", "rates": [{"celsius": 25, "log10_per_second": {"r²SCAN+rVV10": -32.6, "CCSD(T) on a cluster": -36.6, "HSE06-D3(BJ)": -31.5, "rev-vdW-DF2": -29.1, "RPBE": -38.8, "ωB97M-V on a cluster": -35.2}, "spread_in_decades": 7.5}, {"celsius": 250, "log10_per_second": {"r²SCAN+rVV10": -17.2, "CCSD(T) on a cluster": -19.4, "HSE06-D3(BJ)": -16.5, "rev-vdW-DF2": -15.2, "RPBE": -20.7, "ωB97M-V on a cluster": -18.7}, "spread_in_decades": 4.2}, {"celsius": 600, "log10_per_second": {"r²SCAN+rVV10": -8.8, "CCSD(T) on a cluster": -10.2, "HSE06-D3(BJ)": -8.5, "rev-vdW-DF2": -7.7, "RPBE": -11.0, "ωB97M-V on a cluster": -9.7}, "spread_in_decades": 2.5}]}, {"of": "From the adsorbed complex over the saddle. The molecule can desorb instead, so this doesn't rank gases by how readily they react.", "rates": [{"celsius": 25, "log10_per_second": {"r²SCAN+rVV10": -26.0, "CCSD(T) on a cluster": -30.0, "HSE06-D3(BJ)": -25.9, "rev-vdW-DF2": -22.8, "RPBE": null, "ωB97M-V on a cluster": -28.7}, "spread_in_decades": 7.2}, {"celsius": 250, "log10_per_second": {"r²SCAN+rVV10": -9.4, "CCSD(T) on a cluster": -11.7, "HSE06-D3(BJ)": -9.3, "rev-vdW-DF2": -7.6, "RPBE": null, "ωB97M-V on a cluster": -10.9}, "spread_in_decades": 4.1}, {"celsius": 600, "log10_per_second": {"r²SCAN+rVV10": null, "CCSD(T) on a cluster": null, "HSE06-D3(BJ)": -0.5, "rev-vdW-DF2": null, "RPBE": null, "ωB97M-V on a cluster": null}}]}, {"of": "Backwards from the path's end over the saddle.", "rates": [{"celsius": 25, "log10_per_second": {"r²SCAN+rVV10": -28.8, "CCSD(T) on a cluster": -32.0, "HSE06-D3(BJ)": -26.7, "rev-vdW-DF2": -25.2, "RPBE": -28.4, "ωB97M-V on a cluster": -32.2}, "spread_in_decades": 7.0}, {"celsius": 250, "log10_per_second": {"r²SCAN+rVV10": -10.6, "CCSD(T) on a cluster": -12.4, "HSE06-D3(BJ)": -9.4, "rev-vdW-DF2": -8.6, "RPBE": -10.3, "ωB97M-V on a cluster": -12.5}, "spread_in_decades": 3.9}, {"celsius": 600, "log10_per_second": {"r²SCAN+rVV10": -0.8, "CCSD(T) on a cluster": -1.9, "HSE06-D3(BJ)": -0.2, "rev-vdW-DF2": 0.4, "RPBE": -0.7, "ωB97M-V on a cluster": -2.0}, "spread_in_decades": 2.4}]}]}, "notes": ["A separate search over sites and conformers found no product of this equation alone that lies more than 0.05 eV below this path's."], "states": {"about": "All of these are r²SCAN+rVV10's, unless a key names another method. An atom's number is its place in the cell, and a bonded neighbour is any atom within about 1.3 times the sum of the covalent radii, which at a saddle can be a mere contact. Energies count from the surface before the step, with any arriving gas far away. An imaginary wavenumber is from DFT's curvature along a direction that the optimiser's model gave, so its size is roughly a lower limit. Stiff vibrations are the harmonic ones above 1300 cm⁻¹, of the atoms around the reacting bonds alone. A slab's gap and edges are those of the whole thin slab at its k-points, surface states and underside included, so they aren't the material's own. Those points omit Γ, so they can overstate even the slab's gap, and serve only to compare states. Where a molecule has no bound empty level, its LUMO is a state of its box. The dipole is the whole cell's, and is positive where its positive end is on top. Bader's charges are left out where their basins were doubtful, and on a slab with covalent bonds between like atoms, where their signs can mislead. Hirshfeld's are on another scale, and are usually several times smaller. ", "in_order": [{"state": "the surface before the step", "is": "a minimum", "lengths_Å": {"Si49–Si46": 2.35}, "stiff_vibrations_per_cm": [2153, 2155], "bonded_neighbours_Å": {"Si46": "Si49 2.35, Si37 2.35, Si39 2.35, Si28 2.36", "Si49": "Br84 2.26, Si58 2.34, Si56 2.34, Si46 2.35"}, "hirshfeld_charges_e": {"Si46": 0.0, "Si49": 0.08}, "gap_eV": {"r²SCAN+rVV10": 2.08, "HSE06-D3(BJ)": 2.51}, "band_edges_from_the_vacuum_eV": {"r²SCAN+rVV10": {"highest_filled": -5.47, "lowest_empty": -3.39}, "HSE06-D3(BJ)": {"highest_filled": -5.71, "lowest_empty": -3.2}}, "dipole_e_Å": -0.12}, {"state": "the arriving gas", "is": "a molecule of HBr", "lengths_Å": {"Br85–H86": 1.42}, "stiff_vibrations_per_cm": [2650], "bonded_neighbours_Å": {"Br85": "H86 1.42", "H86": "Br85 1.42"}, "hirshfeld_charges_e": {"Br85": -0.09, "H86": 0.09}, "homo_lumo_gap_eV": {"r²SCAN+rVV10": 6.77, "HSE06-D3(BJ)": 7.31}}, {"state": "the adsorbed complex", "is": "a minimum off the path, the lowest that was found with the gas whole, which may lie at another site", "energy_eV": -0.21, "lengths_Å": {"Br85–H86": 1.43, "H86–Br84": 2.51, "Br85–Br84": 3.95}, "stiff_vibrations_per_cm": [2163, 2165, 2461], "bonded_neighbours_Å": {"Br84": "Si49 2.28", "Br85": "H86 1.43", "H86": "Br85 1.43"}, "hirshfeld_charges_e": {"Br84": -0.03, "Br85": -0.08, "H86": 0.04}, "gap_eV": {"r²SCAN+rVV10": 2.08, "HSE06-D3(BJ)": 2.51}, "dipole_e_Å": -0.28}, {"state": "the path's start", "is": "a minimum", "energy_eV": -0.15, "lengths_Å": {"Si49–Br85": 6.12, "Si46–H86": 6.34, "Br85–H86": 1.43, "Si49–Si46": 2.35}}, {"state": "the saddle", "is": "a saddle", "energy_eV": 2.12, "lengths_Å": {"Si49–Br85": 2.48, "Si46–H86": 2.2, "Br85–H86": 1.5, "Si49–Si46": 2.93}, "angles_deg": {"H86–Br85–Si49": 79, "Si46–Si49–Br85": 80, "Br85–H86–Si46": 141, "Si49–Si46–H86": 60}, "imaginary_wavenumber_per_cm": 535, "stiff_vibrations_per_cm": [1820, 2168, 2169], "bonded_neighbours_Å": {"Si46": "Si28 2.38, Si39 2.39, Si37 2.40, Si49 2.93", "Si49": "Si58 2.33, Si56 2.33, Si46 2.93, Br84 2.41, Br85 2.48", "Br85": "H86 1.50, Si49 2.48", "H86": "Br85 1.50"}, "hirshfeld_charges_e": {"Si46": -0.06, "Si49": 0.12, "Br85": 0.19, "H86": 0.05}, "gap_eV": {"r²SCAN+rVV10": 1.53, "HSE06-D3(BJ)": 1.99}, "dipole_e_Å": -0.15}, {"state": "the path's end", "is": "a minimum", "energy_eV": -0.43, "lengths_Å": {"Si49–Br85": 2.24, "Si46–H86": 1.5, "Br85–H86": 2.88, "Si49–Si46": 4.0}, "stiff_vibrations_per_cm": [2128, 2154, 2155], "bonded_neighbours_Å": {"Si46": "H86 1.50, Si28 2.33, Si37 2.35, Si39 2.35", "Si49": "Br85 2.24, Br84 2.25, Si58 2.38, Si56 2.38", "Br85": "Si49 2.24", "H86": "Si46 1.50"}, "hirshfeld_charges_e": {"Si46": 0.05, "Si49": 0.17, "Br85": -0.04, "H86": -0.09}, "gap_eV": {"r²SCAN+rVV10": 2.11, "HSE06-D3(BJ)": 2.54}, "dipole_e_Å": -0.24}]}, "structures": {"about": "Positions in Å of the reacting groups and the atoms that hold them, with the vacuum along +z. The minima and saddles are r²SCAN+rVV10's. The slab is periodic in its plane, so two bonded atoms may be printed a cell apart.", "the path's start": "Si28 5.77 4.07 11.05; Si37 3.84 1.35 12.98; Si39 7.69 1.35 12.98; Si46 5.77 2.71 12.98; Si49 5.77 4.15 14.84; Si56 3.83 5.45 14.85; Si58 7.70 5.45 14.85; Br84 5.76 3.00 16.78; Br85 5.68 -0.45 18.88; H86 5.69 -1.40 17.81", "the saddle": "Si28 5.77 4.05 11.10; Si37 3.90 1.40 13.00; Si39 7.63 1.40 13.00; Si46 5.77 2.90 13.18; Si49 5.77 4.75 15.45; Si56 3.67 5.60 14.90; Si58 7.86 5.60 14.90; Br84 5.77 5.68 17.67; Br85 5.76 2.59 16.67; H86 5.76 2.13 15.24", "the path's end": "Si28 5.77 4.07 11.00; Si37 3.84 1.35 12.97; Si39 7.69 1.35 12.97; Si46 5.77 2.69 12.87; Si49 5.77 5.08 16.08; Si56 3.71 5.64 15.02; Si58 7.82 5.64 15.02; Br84 5.77 6.31 17.96; Br85 5.76 2.97 16.83; H86 5.77 3.64 14.03"}, "run_times": ["search for the step's paths with the learned potential PET-MAD and D3(BJ) (86 atoms): 1,531 s on 16 vCPUs (AMD EPYC).", "starts for a second search with the learned potential PET-MAD and D3(BJ) (86 atoms): 364 s on 8 vCPUs (AMD EPYC).", "searches for saddles and their ends with a learned potential, and not DFT (86 atoms): 76 s on one shared H100.", "single points on a second search's paths with the learned potential PET-MAD and D3(BJ) (86 atoms): 42 s on 4 vCPUs (AMD EPYC).", "search for the lowest product with the learned potential PET-MAD and D3(BJ) (86 atoms): 174 s on 16 vCPUs (Intel Xeon).", "first guesses at the step's saddles with the learned potential PET-MAD and D3(BJ) (86 atoms): 229 s on 16 vCPUs (Intel Xeon).", "relaxations with a learned potential, and not DFT (86 atoms): 50 s on one shared H100.", "checks of the proposed structures with the learned potential PET-MAD and D3(BJ) (86 atoms): 15 s on 8 vCPUs (AMD EPYC).", "single points of a molecule or a capped cluster in HSE06-D3(BJ), ωB97M-V, r²SCAN+rVV10, in a triple-zeta basis, in PySCF, 2 runs (2 to 23 atoms): 10 to 228 s each on 8 vCPUs (AMD EPYC).", "CCSD(T) of a molecule or a capped cluster in a triple-zeta basis, with MP2 in a quadruple-zeta one, in PySCF (23 atoms): 1,067 s on 16 vCPUs (Intel Xeon).", "CCSD(T) of a molecule or a capped cluster in a triple-zeta basis, with MP2 in a quadruple-zeta one, in PySCF (2 atoms): 9 s on 8 vCPUs (AMD EPYC).", "single points of a molecule or a capped cluster in HSE06-D3(BJ), ωB97M-V, r²SCAN+rVV10, in a triple-zeta basis, in PySCF, 3 runs (25 atoms): 222 to 262 s each on 16 vCPUs (AMD EPYC).", "CCSD(T) of a molecule or a capped cluster in a triple-zeta basis, with MP2 in a quadruple-zeta one, in PySCF, in which at least one calculation stopped for want of memory, 3 runs (25 atoms): 79 to 116 s each on 16 vCPUs (AMD EPYC, Intel Xeon).", "CCSD(T) of a molecule or a capped cluster in a triple-zeta basis, with MP2 in a quadruple-zeta one, in PySCF, 3 runs (25 atoms): 1,741 to 2,713 s each on 32 vCPUs (AMD EPYC, Intel Xeon)."]}